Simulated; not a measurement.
{"formula": "Cs2MgU2Te6", "space_group": "C2/m", "property": "magnetic ground state among collinear orders", "method": {"name": "r²SCAN+rVV10", "program": "dft", "known_error": "On compounds of Ce, Yb and the actinides in our tests, it told rightly whether a magnet has a net moment or is an antiferromagnet in 29 of 41, and gave moments to 30 of 43 that have no magnetic order. Its competing phases and elements may have used any of our builds. Put on one zero, their energies agreed within 0.13 meV per atom in nine of ten, but about one magnetic run in fifty ended in another state."}, "notes": ["The moments are spins alone, and a site's is that within a sphere whose radius is about 0.4 of its atom's shortest bond.", "A label such as Te1 counts that element's sites, in the structure's order.", "The values with spin–orbit coupling rest on a further run, with no atom moved and the spins started along c. All the others leave it out. A small change in an actinide's spin doesn't show that the coupling matters little.", "The polarisation is averaged over about 0.1 eV.", "A partly filled 5f shell has several states in r²SCAN, and a calculation can end in one that is up to 0.1 eV per atom above the lowest, with another gap and another ranking of the magnetic orders. In our tests, r²SCAN's volumes for metals with moments on uranium ran from 4% too small to 7% too large.", "The moments on uranium are the spins alone, without the orbital moment, which opposes the spin and is usually as large or larger. The real moments on uranium, and their order, may be quite different, and in many such metals they vanish.", "r²SCAN+rVV10 can give a metal moments that are too large, or that the real one lacks, and can choose the wrong order."], "caution": "Some of these results are doubtful; see the notes after them.", "values": {"magnetic_order": "ferromagnetic", "kind_of_order_is_decided_in_this_method": false, "net_moment_μB_per_formula_unit": 4.0, "magnetisation_T": 0.1, "site_moments_μB": {"U": 2.22, "Te1": -0.1, "Te2": -0.1}, "spin_polarisation_at_fermi_level_percent": 100, "whole_band_gap_of_the_insulating_spin_eV": 2.13, "with_spin_orbit": {"sizes_of_spin_moments_μB": {"U": 2.06}, "net_spin_moment_μB_per_formula_unit": 3.83}, "without_it_on_the_same_k_points": {"sizes_of_spin_moments_μB": {"U": 2.22}, "net_spin_moment_μB_per_formula_unit": 4.0}, "list_of_orders": [{"order": "spins opposed in none of the U–U pairs at 4.37 Å, all at 4.40 Å and all at 9.42 Å", "energy_meV_per_magnetic_atom": -42}, {"order": "spins opposed in none of the U–U pairs at 4.37 Å, none at 4.40 Å and all at 9.42 Å", "energy_meV_per_magnetic_atom": -0.1}, {"order": "parallel spins", "energy_meV_per_magnetic_atom": 0}, {"order": "spins opposed in none of the U–U pairs at 4.37 Å, all at 4.40 Å and none at 9.42 Å", "energy_meV_per_magnetic_atom": 4.4}, {"order": "spins opposed in all of the U–U pairs at 4.37 Å, all at 4.40 Å and none at 9.42 Å", "energy_meV_per_magnetic_atom": 28}]}, "structure": {"cell": {"a": 7.599, "b": 13.115, "c": 9.424, "beta": 105.6}, "sites": [["Cs", "4g", 0, 0.1681, 0], ["Mg", "2c", 0, 0, 0.5], ["U", "4h", 0, 0.3324, 0.5], ["Te", "4i", 0.2728, 0, 0.3094], ["Te", "8j", 0.2296, 0.1632, 0.688]], "relaxed_in": "r²SCAN+rVV10", "starting_structure": "a calculated one from the Alexandria database"}, "ground_state": {"method": "r²SCAN+rVV10", "program": "dft", "energy_above_hull_meV_per_atom": 47}, "notes_on_the_results": {"notes": ["By their coarse meshes of k-points, the list's energies can be several meV off.", "The magnetic order is undecided, since the states that were compared may fill their orbitals differently. The values are for the one that ends lowest.", "This is the lowest state found from 11 collinear starts. The list's distances and energies, per U, are from rougher runs with fewer k-points, on the structure relaxed from parallel spins. With the two compared states relaxed and with the full k-points, the best other state lies 5.3 meV per U higher. The gap depends on the magnetic order: on the k-points of the final runs in r²SCAN+rVV10, an order with opposed spins at +5.3 meV per U has a gap of about 0.4 eV, where the given order has none. The list leaves out further states, from +8.7 up.", "The rougher runs and the final ones disagree by far more than their k-points explain, so they probably reached different fillings of the orbitals. So the differences from parallel spins in the list aren't couplings of the spins, and the order is in doubt.", "It is a half-metal, with its gap in the minority spin. DFT can miss strong correlation in the 5f bands of uranium, so the real states at the Fermi level may be quite different.", "The ground state's bands, in r²SCAN+rVV10, touch or overlap only slightly, and that functional can close a real gap.", "Spin–orbit coupling takes the ground state's density of states at the Fermi level from 0.16 to 0.21 per eV per atom."]}}